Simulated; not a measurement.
{"formula": "Fr2UI6", "space_group": "Fm-3m", "property": "refractive index and optical absorption", "method": {"name": "r²SCAN+U by independent particles, moved to HSE06's gap, without excitons, local fields, phonons or spin–orbit coupling", "program": "dft", "known_error": "We have no test on magnets, and in our tests on 54 other crystals with direct gaps over 1.2 eV, it missed the refractive index measured below the gap by 3% on average."}, "notes": ["Spin–orbit coupling, which is left out, splits a partly filled f shell, and may change the gap and this spectrum markedly.", "The onsets share the error of HSE06's gap. We have no test on such magnets, and in our tests on four magnetic dioxides of actinides HSE06 missed the measured gap by 0.3 eV on average.", "The remaining notes are on the crystal's structure and ground state.", "Nearly all the compounds of Fr from which the hull is built are copies of like elements' compounds, so a missing competing phase is likelier than usual.", "The ground state's moments on uranium are the spins alone, without the orbital moments that spin–orbit coupling brings. The real moments on uranium, and their order, may be quite different, or they may vanish.", "In our tests on UO₂, CeO₂ and CeF₃, the gap in r²SCAN+U was about 1 to 3 eV too narrow (against the measured gaps in Chen and Kaltsoyannis, J. Phys. Chem. C 126, 11426, 2022; Lukens et al., Chemical Science, 2023; and Itoh et al., Journal of Luminescence, 2009).", "With spin–orbit coupling a gap in r²SCAN+U is usually too narrow, so it needn't be nearer the real one than the gap without.", "r²SCAN+U can choose the wrong magnetic order, or give one to a crystal that really has none."], "caution": "Some of these results are doubtful; see the notes after them.", "values": {"refractive_index_at_long_wavelengths": 1.92, "electronic_permittivity": 3.7, "refractive_index_at_589_nm": 2.0, "abbe_number": null, "onset_of_direct_absorption_at_1_per_μm_eV": 2.75, "onset_above_band_gap_eV": 0.14, "onset_of_direct_absorption_at_10_per_μm_eV": 4.24, "direct_absorption_at_589_nm_per_μm": 0, "efficiency_of_an_ideal_solar_cell_0.5_μm_thick_by_direct_absorption_percent": 7.2}, "structure": {"cell": {"a": 12.138}, "sites": [["Fr", "8c", 0.25, 0.25, 0.25], ["U", "4a", 0, 0, 0], ["I", "24e", 0.249, 0, 0]], "relaxed_in": "r²SCAN+U (U = 1 eV on uranium)", "starting_structure": "a guess, made by putting other elements into another crystal's structure, with its cell estimated from like compounds, by learned potentials and a fit to DFT's volumes"}, "ground_state": {"method": "r²SCAN+U", "program": "dft", "energy_above_hull_meV_per_atom": 0, "magnetic_order": "antiferromagnetic"}, "notes_on_the_results": {"notes": ["Every transition is moved up by 1.12 eV, which makes the least direct gap 2.64 eV, as in HSE06. That is also its band gap, to within 0.02 eV.", "The transition across r²SCAN+U's least direct gap is forbidden or nearly so: its Kane energy 2|p|²/m is under 0.01 eV. The first transition at that point whose mean Kane energy is 1 eV or more lies 2.02 eV higher.", "Some polarisation reaches 1 per μm at 2.73 eV, and at 2.84 eV all of them do, a spread of 0.11 eV.", "Up to 10 eV, the mean ε₂, smoothed by 0.1 eV, has peaks of 2.4 at 4.8 eV, 3.1 at 5.5 eV and 6.5 at 8.4 eV.", "The mean index rises by 0.0813 from 656 to 486 nm, for an Abbe number of 12.3, which doesn't count, since the crystal absorbs at or near those wavelengths.", "Sunlight (AM1.5G) offers 4.9 mA/cm² above the band gap of 2.62 eV, of which a film 500 nm thick on a mirror, with no reflection at its front, absorbs 3.4. With only the radiative loss of a perfect absorber with that gap, a film's efficiency would be 7.2%.", "In a magnet one shift for all transitions is crude, and those within an ion's own shell, which colour many such crystals, are missing. Its magnetic order, with its orbitals, has less symmetry than the given structure, and so adds to any difference between polarisations. Domains, or warmth, would average that part out. With uranium, spin–orbit coupling could lower the edge by anything from almost nothing to about 1.2 eV, and no value from this spectrum is corrected for that. If p, d or f levels of uranium and I form a band edge, spin–orbit coupling mixes them, which can brighten a weak or forbidden transition, though not one that parity forbids, and can shrink the spread between polarisations. r²SCAN+U misplaces the f levels of uranium, so the transitions from or to them are unreliable.", "The order of its spins splits polarisations that the given structure makes alike, so the spread of the onsets is unsure, and the birefringence may owe something to that order.", "The remaining notes are on the crystal's structure and ground state.", "The spins lie 8.6 Å or more apart and hardly couple, so they would be paramagnetic at all but the lowest temperatures.", "An order of the f orbitals strains the crystal by up to 0.4%, which is averaged out in the structure that is given.", "The ground state's band edges weren't searched for again with spin–orbit coupling, so its gap with that may be too wide."]}, "run_times": {"this_property": ["HSE06 single point with band energies, 2 runs (18 atoms, 4 k-points, bands at 3 k-points, spin-polarised): 13 to 17 min each on 32 vCPUs (Intel Xeon).", "PBEsol+U single point, 2 runs (18 atoms, 4 k-points, spin-polarised): 51 to 56 s each on 4 vCPUs (Intel Xeon).", "PBEsol+U search for the lowest filling of the orbitals (18 atoms, 4 k-points, spin-polarised, light settings): 7.9 min on 4 vCPUs (Intel Xeon).", "r²SCAN+U single point with independent-particle optics, 2 runs (18 atoms, 54 k-points, spin-polarised): 3.1 min (1 k-point for the optics, 68 empty bands) and 4.5 h (168 empty bands, k·p interpolation between the k-points) on 16 vCPUs (Intel Xeon).", "Together these used 90 vCPU-hours."]}}